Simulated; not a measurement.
{"formula": "AgCrSe2", "space_group": "R3m", "property": "Bader charges", "method": {"name": "r²SCAN, with Bader's analysis of the density", "program": "our DFT code", "known_error": "In our tests on over 100 crystals, our DFT code's and VASP's mean charges of an element differed by 0.01 e in the median, and by about 0.3 e at most, in perchlorates, where our DFT code's match a calculation with all the electrons."}, "notes": ["Sites are numbered by element in the order of the structure's list, and are given only where an element's atoms differ by 0.05 e or more.", "A Bader charge is not an oxidation state: in a salt it's usually smaller, and in an alloy it also counts how the atoms share the space.", "Our own script averages the atoms' charges, and gives any maximum of the density on a bond between two like atoms of a non-metal or metalloid to those atoms.", "The remaining notes are on the crystal's structure and ground state.", "r²SCAN can choose the wrong magnetic order, or give one to a crystal that really has none."], "caution": "The crystal's structure or ground state is in some doubt; see the notes after the results.", "values": {"mean_charges_e": {"Ag": 0.36, "Cr": 1.26, "Se": -0.81}, "charges_of_unlike_sites_e": {"Se1": -0.85, "Se2": -0.78}, "mean_basin_volumes_Å3": {"Ag": 22.7, "Cr": 10.7, "Se": 25.7}}, "structure": {"cell": {"a": 3.73, "c": 21.102}, "sites": [["Ag", "3a", 0, 0, 0], ["Cr", "3a", 0, 0, 0.151], ["Se", "3a", 0, 0, 0.4169], ["Se", "3a", 0, 0, 0.8801]], "relaxed_in": "r²SCAN", "starting_structure": "a measured one from the Crystallography Open Database"}, "ground_state": {"method": "r²SCAN", "program": "our DFT code", "energy_above_hull_meV_per_atom": 0, "magnetic_order": "antiferromagnetic"}, "notes_on_the_results": {"notes": ["The remaining notes are on the crystal's structure and ground state.", "Learned potentials relaxed some other structures of this formula and put them higher, and DFT didn't calculate them, so one may still be lower.", "Without a U, the gap in r²SCAN of a compound with moments on an open d shell can be several times too narrow."]}, "run_times": {"this_property": ["Our DFT code, r²SCAN single point with Bader charges (8 atoms, 256 k-points, spin-polarised): 26 s on 4 vCPUs (Intel Xeon)."]}}